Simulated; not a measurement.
{"subject": "A step of wet etching: the Si–N bond of Si(NHSiH₃)(OSiH₃)(OH)–NHSiH₃, attacked in water by HF, with 3 further water molecules", "context": "The cluster is a free molecule that stands for one site of silicon oxynitride, with no lattice to hold it. The etchant is met in dilute HF. Clusters and etchants are crossed systematically, so this needn't be a workable etch, and one step's rate isn't a film's etch rate.", "cluster_smiles": "O[Si:1](N[SiH3])(O[SiH3])[NH:2][SiH3]", "etchant_smiles": "[FH:3]", "numbered_atoms": "1 is the centre, 2 leaves it, and 3 or an atom like it attacks. Protons on N, O, S and halogens are free to move, so the names are of the starting forms.", "total_charge": 0, "method": {"search": "A learned potential (OrbMol-v2), with a correction for the solvent that we fitted to DFT, searched at random for the complexes, intermediates and saddles, with protons passing directly or by way of the other molecules. It kept only paths on which the named etchant breaks the named bond, though a water may bind the centre too, and which leave the cluster's other bonds whole. So an attack by another of the molecules, on another bond or on a capping group may be faster. Most of that search ran on a quicker network that we taught to copy the potential, which then refined the lowest. All structures are closed shells, so no path by way of radicals, or of the solid's own electrons and holes, was searched.", "structures_and_vibrations": "B3LYP-D4 in PySCF, in a C-PCM continuum of water with SMD's radii (but at least 2 Å for metals), then converged the lowest candidates, followed each saddle downhill to both its ends by relaxations in short steps, and gave the vibrations, by differences of its forces. Its basis is def2-SVP on H to F, and def2-TZVP on heavier atoms without the main groups' f functions, with diffuse functions on N, chalcogens and halogens. Every structure, vibration and energy here is from DFT or beyond. ", "energies": "Final energies are single points by PySCF, in the def2-TZVPD basis with density fitting, in SMD's continuum of water at 25 °C, with SMD18's radii for Br and I and at least 2 Å for each metal. Elements past Kr have def2's scalar-relativistic core potentials, and there is no other relativity, no spin–orbit coupling and no counterpoise correction. The second continuum is C-PCM, with 1.2 times the van der Waals radii (1.32 Å for H, and at least 2.4 Å for metals) and no surface tensions. The values in a vacuum are on the same structures. There most ions with two or more negative charges don't bind their last electrons, which only the basis holds in. CCSD(T) is a composite estimate of its basis limit in a vacuum, with ωB97M-V's solvation energy added: Hartree–Fock in quadruple zeta, MP2's correlation extrapolated from triple and quadruple zeta (both by PySCF), and Psi4's DLPNO-CCSD(T) less its local MP2 in triple zeta, with its normal cut-offs, but for a tight one on pairs and looser ones on triples. The bases are jun-cc-pV(n+d)Z for H, B to F and Al to Cl, cc-pwCVnZ for the d block, and aug-cc-pwCVnZ less its highest diffuse shell for the heavier p block, with core potentials from Cu on. The d block's outer cores and the heavier p block's d shells are correlated, and other cores are frozen. On 14 small reactions of ours, the local approximation was 0.014 eV (0.6% of their mean size) from canonical CCSD(T) on average, and at most 0.04 eV (3%), and bound every complex a little too weakly.", "charges_and_bond_orders": "Charges, Wiberg's bond orders (both in intrinsic atomic orbitals) and frontier levels are ωB97M-V's in SMD. Atoms are numbered by their lines in that point's own structure, and angles are in degrees.", "free_energies": "A free energy adds to each method's energy the zero-point and thermal terms of a rigid rotor and harmonic oscillator, with Grimme's free-rotor entropy for soft modes, at 1 mol/L. Each state is the lowest arrangement that was found for it, with no symmetry number or entropy of conformers, so values are for one bond. Changes of conformer and of hydrogen bonds, the moves of protons away from an intermediate's centre or within the reactants' and products' complexes, and a metal's uptake of water are all taken to be fast.", "barriers_and_rates": "The barrier is the largest rise in free energy along the path, from the separate reactants, their complex, or any intermediate that is reached before that rise's top. B3LYP-D4, with estimated thermal terms, judges which minima off the path are so reached. But where such a minimum seemed deep enough to raise the barrier, and its way in lay within about 30 kJ/mol of that top, ωB97M-V at 25 °C settles it for all methods. Every method's barrier is along the path that is lowest by ωB97M-V, which needn't be its own lowest. Rates are Eyring's, with no tunnelling or recrossing. The continuum is that of pure water at 25 °C at every temperature, which is a rough stand-in for a hot or concentrated bath, and its own entropy is counted in the energy. Bringing molecules together costs a gas's entropy here, so a barrier from the separate reactants probably grows too fast with temperature, by roughly 15 kJ/mol in 100 K, and these rates give no reliable activation energy."}, "known_errors": "These calculations missed their check against measurements, in every method. On 31 measured rates of molecules in water, ωB97M-V's barriers are 13 kJ/mol (17%) off on average, which is over a hundredfold in rate. It orders 49 of 53 clearly different pairs of molecules' rates rightly, but its differences are about as far off as the measured ones are large. Against 19 etch rates of Si, Ge and their compounds, each taken as one site's barrier, it's 27 kJ/mol (30%) off, and orders only 16 of 21 clear pairs rightly, so it doesn't predict selectivities. Its 22 activation energies are 30 kJ/mol (51%) too low on average. No molecule tested an oxidation, fluoride's attack on Si, or any bond of Si or Ge but Si–O, and nothing tested HfO₂, ZrO₂, a low-k film or any III–V compound but AlN. For Si–N bonds, ωB97M-V's barriers are 38 kJ/mol (40%) too low on average against six etch rates of silicon nitride, and they wrongly make it faster than silica in dilute HF. In our own tests, three new searches in place of the one, with an earlier and less thorough way of following them up, moved 102 barriers by 4 kJ/mol (6%) on average, 13 of them by over 10, and by at most 26. Converging and vibrating the structures again in a triple-zeta basis on every atom moved 21 smaller cases' barriers by 1.2 kJ/mol (1.4%) on average, and by at most 4. The forces leave out the grid's response. Adding it, on a finer grid, moved 34 structures' free energies by 0.3 kJ/mol on average (0.4% of a typical barrier), and by at most 3.", "separate_reactants": {"about": "The zero of every level is the cluster alone at 1 mol/L, and the etchant together with its waters at 1 mol/L, each in the continuum.", "cluster": {"centre": "Si2", "centre's_charge": 1.85, "centre's_neighbours": [{"atoms": "Si2–N5", "group": "NH(Si), which leaves", "length_ang": 1.708, "bond_order": 0.77, "charge": -1.2, "hydrogen_bonds_accepted": 0}, {"atoms": "Si2–O1", "group": "OH", "length_ang": 1.646, "bond_order": 0.75, "charge": -0.9, "hydrogen_bonds_accepted": 0, "angle_from_the_leaving_atom": 115}, {"atoms": "Si2–N3", "group": "NH(Si)", "length_ang": 1.704, "bond_order": 0.78, "charge": -1.2, "hydrogen_bonds_accepted": 0, "angle_from_the_leaving_atom": 110}, {"atoms": "Si2–O7", "group": "O(Si)", "length_ang": 1.642, "bond_order": 0.69, "charge": -1.02, "hydrogen_bonds_accepted": 0, "angle_from_the_leaving_atom": 104}], "highest_filled_eV": -9.837, "lowest_empty_eV": 0.784}, "etchant_with_its_waters": {"molecules": "HF + 3 H₂O", "highest_filled_eV": -11.694}}, "mechanism": "associative: the centre takes a new group, and the bond breaks afterwards", "lowest_path_found": [{"point": "the reactants' complex", "molecules": "Si₄H₁₃N₂O₂⁺ + F⁻ + 3 H₂O", "free_energy_at_25_C_kJ_per_mol": {"ωB97M-V": 38.8, "PBE0-D3(BJ)": 30.9, "r²SCAN-D4": 30.5, "LC-ωPBE-D3(BJ)": 34.4, "ωB97M-V in C-PCM": 42.7}, "energy_without_thermal_terms_by_ωB97M-V_kJ_per_mol": -25.7, "centre": "Si2", "centre's_charge": 1.87, "centre's_neighbours": [{"atoms": "Si2–N7", "group": "NH₂(Si), which leaves", "length_ang": 1.825, "bond_order": 0.56, "charge": -0.99, "hydrogen_bonds_accepted": 0}, {"atoms": "Si2–O1", "group": "OH", "length_ang": 1.603, "bond_order": 0.87, "charge": -0.93, "hydrogen_bonds_accepted": 0, "angle_from_the_leaving_atom": 107}, {"atoms": "Si2–N3", "group": "NH(Si)", "length_ang": 1.695, "bond_order": 0.8, "charge": -1.2, "hydrogen_bonds_accepted": 0, "angle_from_the_leaving_atom": 109}, {"atoms": "Si2–O5", "group": "O(Si)", "length_ang": 1.615, "bond_order": 0.74, "charge": -1.01, "hydrogen_bonds_accepted": 0, "angle_from_the_leaving_atom": 104}]}, {"point": "saddle 1", "what": "Between the two ends of its descents, Si2–F9 forms.", "unstable_mode_per_cm": "106i", "that_mode_mostly_changes": ["Si2–F9"], "free_energy_at_25_C_kJ_per_mol": {"ωB97M-V": 51.8, "PBE0-D3(BJ)": 54.0, "r²SCAN-D4": 48.2, "LC-ωPBE-D3(BJ)": 52.5, "ωB97M-V in C-PCM": 56.3}, "energy_without_thermal_terms_by_ωB97M-V_kJ_per_mol": -14.4, "centre": "Si2", "centre's_charge": 1.85, "centre's_neighbours": [{"atoms": "Si2–N7", "group": "NH(Si), which leaves", "length_ang": 1.69, "bond_order": 0.83, "charge": -1.19, "hydrogen_bonds_accepted": 0}, {"atoms": "Si2–O1", "group": "OH", "length_ang": 1.634, "bond_order": 0.78, "charge": -0.89, "hydrogen_bonds_accepted": 0, "angle_from_the_leaving_atom": 123}, {"atoms": "Si2–N3", "group": "NH₂(Si)", "length_ang": 1.823, "bond_order": 0.56, "charge": -0.97, "hydrogen_bonds_accepted": 0, "angle_from_the_leaving_atom": 112}, {"atoms": "Si2–O5", "group": "O(Si)", "length_ang": 1.641, "bond_order": 0.68, "charge": -1.01, "hydrogen_bonds_accepted": 0, "angle_from_the_leaving_atom": 103}, {"atoms": "Si2–F9", "group": "F", "length_ang": 2.481, "bond_order": 0.13, "charge": -0.69, "hydrogen_bonds_accepted": 2, "angle_from_the_leaving_atom": 79}]}, {"point": "intermediate 1", "what": "an adduct", "molecules": "Si₄H₁₃N₂O₂F + 3 H₂O", "free_energy_at_25_C_kJ_per_mol": {"ωB97M-V": -7.5, "PBE0-D3(BJ)": 0.8, "r²SCAN-D4": -6.9, "LC-ωPBE-D3(BJ)": -2.3, "ωB97M-V in C-PCM": -3.6}, "energy_without_thermal_terms_by_ωB97M-V_kJ_per_mol": -76.3, "note": "It's the same molecule as intermediate 2, but for its conformer and any protons away from the centre, with a like group named as the one that leaves. So no saddle need be crossed between them.", "centre": "Si2", "centre's_charge": 1.83, "centre's_neighbours": [{"atoms": "Si2–N7", "group": "NH(Si), which leaves", "length_ang": 1.723, "bond_order": 0.78, "charge": -1.18, "hydrogen_bonds_accepted": 0}, {"atoms": "Si2–O1", "group": "OH", "length_ang": 1.661, "bond_order": 0.73, "charge": -0.9, "hydrogen_bonds_accepted": 1, "angle_from_the_leaving_atom": 123}, {"atoms": "Si2–N3", "group": "NH₂(Si)", "length_ang": 2.002, "bond_order": 0.41, "charge": -0.94, "hydrogen_bonds_accepted": 0, "angle_from_the_leaving_atom": 91}, {"atoms": "Si2–O5", "group": "O(Si)", "length_ang": 1.666, "bond_order": 0.65, "charge": -1.01, "hydrogen_bonds_accepted": 0, "angle_from_the_leaving_atom": 121}, {"atoms": "Si2–F9", "group": "F", "length_ang": 1.743, "bond_order": 0.46, "charge": -0.59, "hydrogen_bonds_accepted": 1, "angle_from_the_leaving_atom": 90}]}, {"point": "intermediate 2", "what": "an adduct", "molecules": "Si₄H₁₃N₂O₂F + 3 H₂O", "free_energy_at_25_C_kJ_per_mol": {"ωB97M-V": -7.8, "PBE0-D3(BJ)": -0.1, "r²SCAN-D4": -8.5, "LC-ωPBE-D3(BJ)": -2.8, "ωB97M-V in C-PCM": -5.7}, "energy_without_thermal_terms_by_ωB97M-V_kJ_per_mol": -78.5, "note": "It's the same molecule as intermediate 1, but for its conformer and any protons away from the centre, with a like group named as the one that leaves. So no saddle need be crossed between them.", "centre": "Si2", "centre's_charge": 1.84, "centre's_neighbours": [{"atoms": "Si2–N7", "group": "NH₂(Si), which leaves", "length_ang": 2.019, "bond_order": 0.4, "charge": -0.94, "hydrogen_bonds_accepted": 0}, {"atoms": "Si2–O1", "group": "OH", "length_ang": 1.665, "bond_order": 0.71, "charge": -0.9, "hydrogen_bonds_accepted": 1, "angle_from_the_leaving_atom": 86}, {"atoms": "Si2–N3", "group": "NH(Si)", "length_ang": 1.724, "bond_order": 0.77, "charge": -1.19, "hydrogen_bonds_accepted": 0, "angle_from_the_leaving_atom": 91}, {"atoms": "Si2–O5", "group": "O(Si)", "length_ang": 1.667, "bond_order": 0.66, "charge": -1.01, "hydrogen_bonds_accepted": 0, "angle_from_the_leaving_atom": 85}, {"atoms": "Si2–F9", "group": "F", "length_ang": 1.716, "bond_order": 0.49, "charge": -0.62, "hydrogen_bonds_accepted": 0, "angle_from_the_leaving_atom": 178}], "imaginary_modes_counted_as_real_per_cm": ["15i"]}, {"point": "saddle 2", "what": "Between the two ends of its descents, Si2–N7 breaks.", "unstable_mode_per_cm": "110i", "that_mode_mostly_changes": ["Si2–N7"], "free_energy_at_25_C_kJ_per_mol": {"ωB97M-V": 0.9, "PBE0-D3(BJ)": 11.1, "r²SCAN-D4": 1.9, "LC-ωPBE-D3(BJ)": 10.0, "ωB97M-V in C-PCM": 5.7}, "energy_without_thermal_terms_by_ωB97M-V_kJ_per_mol": -65.1, "centre": "Si2", "centre's_charge": 1.89, "centre's_neighbours": [{"atoms": "Si2–N7", "group": "NH₂(Si), which leaves", "length_ang": 2.584, "bond_order": 0.16, "charge": -0.99, "hydrogen_bonds_accepted": 0}, {"atoms": "Si2–O1", "group": "OH", "length_ang": 1.618, "bond_order": 0.81, "charge": -0.92, "hydrogen_bonds_accepted": 0, "angle_from_the_leaving_atom": 84}, {"atoms": "Si2–N3", "group": "NH(Si)", "length_ang": 1.705, "bond_order": 0.79, "charge": -1.19, "hydrogen_bonds_accepted": 0, "angle_from_the_leaving_atom": 82}, {"atoms": "Si2–O5", "group": "O(Si)", "length_ang": 1.656, "bond_order": 0.66, "charge": -1.0, "hydrogen_bonds_accepted": 1, "angle_from_the_leaving_atom": 79}, {"atoms": "Si2–F9", "group": "F", "length_ang": 1.655, "bond_order": 0.55, "charge": -0.6, "hydrogen_bonds_accepted": 0, "angle_from_the_leaving_atom": 177}]}, {"point": "the products' complex", "molecules": "Si₃H₇NO₂F⁻ + SiH₆N⁺ + 3 H₂O", "free_energy_at_25_C_kJ_per_mol": {"ωB97M-V": -15.2, "PBE0-D3(BJ)": -18.2, "r²SCAN-D4": -24.3, "LC-ωPBE-D3(BJ)": -13.2, "ωB97M-V in C-PCM": -10.5}, "energy_without_thermal_terms_by_ωB97M-V_kJ_per_mol": -71.8, "centre": "Si2", "centre's_charge": 1.9, "centre's_neighbours": [{"atoms": "Si2–N7", "group": "NH₃(Si), which leaves", "length_ang": 3.806, "bond_order": 0, "charge": -0.81, "hydrogen_bonds_accepted": 0}, {"atoms": "Si2–O1", "group": "O", "length_ang": 1.584, "bond_order": 0.92, "charge": -1.04, "hydrogen_bonds_accepted": 3}, {"atoms": "Si2–N3", "group": "NH(Si)", "length_ang": 1.71, "bond_order": 0.76, "charge": -1.21, "hydrogen_bonds_accepted": 0}, {"atoms": "Si2–O5", "group": "O(Si)", "length_ang": 1.64, "bond_order": 0.71, "charge": -1.02, "hydrogen_bonds_accepted": 0}, {"atoms": "Si2–F9", "group": "F", "length_ang": 1.631, "bond_order": 0.59, "charge": -0.6, "hydrogen_bonds_accepted": 0}]}], "barrier": {"at_25_C_kJ_per_mol": {"ωB97M-V": 51.8, "PBE0-D3(BJ)": 54.0, "r²SCAN-D4": 48.2, "LC-ωPBE-D3(BJ)": 52.5, "ωB97M-V in C-PCM": 56.3}, "range_over_the_methods_kJ_per_mol": 8.1, "that_range_as_percent_of_ωB97M-V's_barrier": 16, "by_ωB97M-V_it_runs": "from the separate reactants to saddle 1", "its_parts_by_ωB97M-V_kJ_per_mol": {"energy_in_a_vacuum": -24.3, "the_continuum": 9.8, "zero_point_energy": 12.9, "thermal_enthalpy": -0.4, "minus_T_times_entropy": 53.7}, "the_same_rise_by_the_structures'_B3LYP-D4_kJ_per_mol": 50.7}, "rates": [{"celsius": 25, "barrier_by_ωB97M-V_kJ_per_mol": 51.8, "log10_of_the_rate_per_second_with_1_mol_per_L_of_etchant": {"ωB97M-V": 3.7, "PBE0-D3(BJ)": 3.3, "r²SCAN-D4": 4.4, "LC-ωPBE-D3(BJ)": 3.6, "ωB97M-V in C-PCM": 2.9}, "log10_of_the_dilute_rate_constant_from_the_separate_reactants_by_ωB97M-V_L_per_mol_s": 3.7}, {"celsius": 80, "barrier_by_ωB97M-V_kJ_per_mol": 62.2, "log10_of_the_rate_per_second_with_1_mol_per_L_of_etchant": {"ωB97M-V": 3.7, "PBE0-D3(BJ)": 3.3, "r²SCAN-D4": 4.2, "LC-ωPBE-D3(BJ)": 3.6, "ωB97M-V in C-PCM": 3.0}}], "another_path": {"mechanism": "associative: the centre takes a new group, and the bond breaks afterwards", "points": ["the reactants' complex", {"point": "saddle 3", "what": "Between the two ends of its descents, Si2–F9 forms.", "unstable_mode_per_cm": "109i", "that_mode_mostly_changes": ["Si2–F9"], "free_energy_at_25_C_kJ_per_mol": {"ωB97M-V": 52.9, "PBE0-D3(BJ)": 55.6, "r²SCAN-D4": 49.2, "LC-ωPBE-D3(BJ)": 54.0, "ωB97M-V in C-PCM": 57.5}, "energy_without_thermal_terms_by_ωB97M-V_kJ_per_mol": -16.4, "centre": "Si2", "centre's_charge": 1.84, "centre's_neighbours": [{"atoms": "Si2–N7", "group": "NH₂(Si), which leaves", "length_ang": 1.83, "bond_order": 0.55, "charge": -0.97, "hydrogen_bonds_accepted": 0}, {"atoms": "Si2–O1", "group": "OH", "length_ang": 1.623, "bond_order": 0.81, "charge": -0.9, "hydrogen_bonds_accepted": 0, "angle_from_the_leaving_atom": 110}, {"atoms": "Si2–N3", "group": "NH(Si)", "length_ang": 1.692, "bond_order": 0.83, "charge": -1.18, "hydrogen_bonds_accepted": 0, "angle_from_the_leaving_atom": 115}, {"atoms": "Si2–O5", "group": "O(Si)", "length_ang": 1.65, "bond_order": 0.67, "charge": -1.02, "hydrogen_bonds_accepted": 0, "angle_from_the_leaving_atom": 97}, {"atoms": "Si2–F9", "group": "F", "length_ang": 2.439, "bond_order": 0.14, "charge": -0.69, "hydrogen_bonds_accepted": 2, "angle_from_the_leaving_atom": 74}]}, "intermediate 2", "saddle 2", "the products' complex"], "barrier_at_25_C_kJ_per_mol": {"ωB97M-V": 52.9, "PBE0-D3(BJ)": 55.6, "r²SCAN-D4": 49.2, "LC-ωPBE-D3(BJ)": 54.0, "ωB97M-V in C-PCM": 57.5}}, "net_reaction": {"about": "That bond's reaction with the neutral reagent, between separate molecules in the continuum with no explicit water, each at 1 mol/L but for water, which is pure. Against eight measured equilibria, ωB97M-V's net reactions are 28 kJ/mol (109%) too favourable for the four in which HF replaces a borate's OH, and 6 (47%) off on average for the rest. Against the NBS tables (Wagman et al., J. Phys. Chem. Ref. Data 11, Suppl. 2, 1982), ωB97M-V in SMD hydrates a lone HF 14 kJ/mol (43%) too weakly, and a water 4 kJ/mol (16%) too strongly, which by itself makes the side with HF too high.", "smiles": "F + O[Si](N[SiH3])(N[SiH3])O[SiH3] >> N[SiH3] + O[Si](F)(N[SiH3])O[SiH3]", "free_energy_at_25_C_kJ_per_mol": {"ωB97M-V": -69.6, "PBE0-D3(BJ)": -64.3, "r²SCAN-D4": -74.9, "LC-ωPBE-D3(BJ)": -61.7, "CCSD(T)": -70.7, "ωB97M-V in C-PCM": -71.9}, "energy_without_thermal_terms_by_ωB97M-V_kJ_per_mol": -60.5}, "other_saddles_or_held_points": {"about": "These are the structures' own B3LYP-D4 energies, with no thermal terms, above the reactants' complex. None is on the paths above.", "list": [{"between": ["intermediate 1", "an adduct"], "is_a_saddle": true, "energy_kJ_per_mol": 15.3, "changing_bonds_ang": ["N–H 1.42", "O–H 1.13"]}, {"between": ["intermediate 2", "an adduct"], "is_a_saddle": true, "energy_kJ_per_mol": 19.6, "changing_bonds_ang": ["N–H 1.42", "O–H 1.13"]}, {"between": ["the reactants' complex", "an adduct"], "is_a_saddle": true, "energy_kJ_per_mol": 37.8, "changing_bonds_ang": ["Si–F 2.20", "F–H 1.25", "O–H 1.51", "O–H 1.04", "O–H 1.12"]}]}, "starts_in_the_search": 9543, "series": ["Si(OH)–NHSiH₃, with NHSiH₃ or OSiH₃ on the centre, in which what changes is the number of OSiH₃ groups on the centre", "Si(NHSiH₃)(OSiH₃)(OH)–NHSiH₃ with each etchant"], "structures_ang": {"the separate cluster": ["O -0.468 2.653 0.608", "Si -0.145 1.068 0.306", "N -0.271 0.276 1.810", "Si 0.622 -1.123 2.308", "N 1.383 0.756 -0.390", "Si 1.707 -0.051 -1.890", "O -1.207 0.523 -0.821", "Si -2.342 -0.632 -1.118", "H -0.572 3.248 -0.150", "H -0.959 0.631 2.475", "H 2.027 -0.804 2.679", "H -0.058 -1.699 3.493", "H 0.669 -2.133 1.222", "H 2.202 1.099 0.114", "H 1.002 -1.356 -1.957", "H 1.283 0.743 -3.073", "H 3.171 -0.278 -1.972", "H -2.071 -1.840 -0.302", "H -2.285 -0.975 -2.557", "H -3.688 -0.106 -0.785"], "the reactants' complex": ["O 0.788 1.118 -1.592", "Si 0.180 1.003 -0.113", "N 0.583 2.318 0.877", "Si -0.485 3.284 1.859", "O -1.420 0.815 -0.004", "Si -2.948 0.479 -0.516", "N 0.844 -0.526 0.631", "Si 1.243 -0.505 2.403", "F 1.349 -0.872 -2.948", "O 2.887 -1.595 -0.970", "O -0.800 -2.302 -2.630", "O -1.004 -2.509 0.059", "H 1.004 0.304 -2.179", "H 1.539 2.672 0.802", "H -1.298 2.417 2.744", "H 0.364 4.184 2.674", "H -1.415 4.104 1.041", "H -3.701 1.751 -0.615", "H -2.902 -0.183 -1.840", "H -3.592 -0.410 0.476", "H 0.142 -1.304 0.456", "H 1.515 -1.910 2.771", "H 0.061 0.022 3.110", "H 2.434 0.344 2.579", "H 1.694 -0.854 0.095", "H 3.710 -1.087 -1.018", "H 2.391 -1.372 -1.805", "H -1.539 -1.752 -2.934", "H 0.017 -1.751 -2.791", "H -0.954 -2.492 -0.935", "H -0.688 -3.389 0.315"], "saddle 1": ["O 1.124 0.356 1.619", "Si 0.331 -0.513 0.486", "N -0.310 0.568 -0.834", "Si 0.095 0.116 -2.550", "O 1.536 -1.268 -0.332", "Si 3.155 -1.564 -0.404", "N -0.735 -1.772 0.856", "Si -0.555 -3.445 0.425", "F -1.443 0.712 1.715", "O 0.464 3.211 -0.403", "O -3.134 0.699 -0.230", "O -1.162 3.291 1.768", "H 0.506 0.847 2.189", "H -1.350 0.637 -0.745", "H 1.530 0.377 -2.752", "H -0.736 1.001 -3.391", "H -0.267 -1.300 -2.737", "H 3.392 -2.464 -1.555", "H 3.894 -0.293 -0.599", "H 3.607 -2.213 0.849", "H -1.563 -1.511 1.389", "H -0.554 -3.645 -1.046", "H 0.707 -4.021 0.956", "H -1.706 -4.170 1.013", "H 1.392 3.279 -0.133", "H -0.061 3.346 0.429", "H 0.023 1.561 -0.669", "H -2.646 0.748 0.636", "H -3.485 1.589 -0.378", "H -1.288 2.301 1.814", "H -0.761 3.540 2.613"], "intermediate 1": ["O 0.867 1.357 0.157", "Si 0.220 -0.077 -0.374", "N -0.394 0.903 -2.008", "Si -1.830 0.199 -2.843", "O -1.397 -0.312 -0.051", "Si -2.295 -1.192 1.009", "N 1.100 -1.200 -1.341", "Si 1.956 -2.598 -0.782", "F 0.694 -0.951 1.057", "O 0.914 -0.531 3.743", "O 2.141 1.634 2.547", "O -0.713 3.524 -0.388", "H 1.326 1.383 1.035", "H -0.634 1.858 -1.699", "H -1.787 0.671 -4.247", "H -3.043 0.705 -2.178", "H -1.734 -1.272 -2.809", "H -1.943 -2.632 0.938", "H -2.104 -0.712 2.399", "H -3.716 -1.020 0.625", "H 1.154 -1.053 -2.346", "H 2.515 -3.260 -1.991", "H 3.088 -2.277 0.124", "H 1.083 -3.576 -0.086", "H 0.047 -0.348 4.136", "H 0.719 -0.795 2.820", "H 0.391 1.037 -2.657", "H 1.722 0.954 3.126", "H 1.890 2.487 2.933", "H -0.057 2.858 -0.074", "H -0.180 4.236 -0.774"], "intermediate 2": ["O 1.027 0.871 -0.270", "Si 0.177 -0.553 -0.118", "N -1.473 -0.586 0.378", "Si -2.051 -0.879 1.983", "O 0.922 -1.933 -0.684", "Si 1.650 -3.247 -0.015", "N -0.385 -0.273 -2.037", "Si -0.828 -1.772 -2.937", "F 0.700 -0.828 1.493", "O -0.453 3.129 -0.748", "O 2.134 2.063 1.909", "O 0.152 3.960 1.807", "H 0.101 2.313 -0.680", "H -2.207 -0.405 -0.304", "H -3.537 -0.840 1.913", "H -1.653 -2.208 2.511", "H -1.616 0.146 2.966", "H 2.918 -2.875 0.658", "H 0.755 -3.914 0.963", "H 1.947 -4.189 -1.120", "H 0.421 0.167 -2.498", "H -1.567 -2.672 -2.033", "H -1.706 -1.360 -4.058", "H 0.407 -2.380 -3.465", "H -1.125 0.437 -2.095", "H -0.101 3.777 0.868", "H -0.044 3.654 -1.453", "H 2.040 1.544 2.721", "H 1.472 1.197 0.554", "H 0.467 4.876 1.812", "H 1.454 2.780 1.979"], "saddle 2": ["O -1.508 1.309 -0.126", "Si -0.132 0.949 -0.899", "N 1.298 1.858 -0.714", "Si 2.016 2.935 -1.874", "O 0.011 -0.659 -1.269", "Si 0.654 -1.501 -2.548", "N 0.612 -0.002 1.385", "Si 1.829 -1.253 1.207", "F -0.539 1.514 -2.401", "O -2.164 -1.493 2.677", "O -2.217 1.219 2.462", "O -1.937 -2.269 0.057", "H -1.669 1.252 0.852", "H 1.806 1.786 0.164", "H 1.145 4.095 -2.193", "H 3.274 3.436 -1.268", "H 2.335 2.249 -3.151", "H 1.865 -0.807 -3.044", "H 1.000 -2.851 -2.056", "H -0.347 -1.603 -3.637", "H 0.891 0.792 1.968", "H 2.776 -0.874 0.132", "H 1.137 -2.512 0.859", "H 2.610 -1.458 2.456", "H -2.756 -2.102 -0.433", "H -0.246 -0.372 1.797", "H -2.898 -1.969 3.094", "H -3.113 1.587 2.505", "H -2.323 0.248 2.624", "H -2.137 -1.813 1.741", "H -1.271 -1.691 -0.368"], "the products' complex": ["O 0.172 -0.177 0.169", "Si 1.207 -0.645 -0.936", "N 0.403 -1.269 -2.311", "Si -1.306 -1.368 -2.582", "O 2.338 -1.699 -0.390", "Si 2.575 -2.952 0.651", "N -1.402 1.943 0.055", "Si -0.605 3.131 -1.058", "F 2.128 0.609 -1.428", "O -1.301 -2.043 1.437", "O 0.974 0.725 2.549", "O -1.030 2.566 2.795", "H -0.822 1.030 0.078", "H 0.986 -1.663 -3.051", "H -1.517 -1.828 -3.976", "H -1.978 -2.323 -1.659", "H -1.962 -0.049 -2.396", "H 1.691 -4.090 0.295", "H 3.991 -3.371 0.542", "H 2.285 -2.526 2.042", "H -1.420 2.279 1.048", "H -1.471 4.324 -1.126", "H 0.704 3.424 -0.445", "H -0.478 2.457 -2.363", "H -2.364 1.703 -0.217", "H -0.767 -1.358 0.952", "H -1.774 -2.517 0.737", "H 0.712 0.345 1.663", "H 0.937 -0.021 3.166", "H -0.272 1.927 2.810", "H -0.631 3.436 2.950"], "saddle 3": ["O -0.009 1.476 -1.693", "Si -0.150 0.625 -0.318", "N -1.622 0.008 0.244", "Si -2.369 0.355 1.771", "O 0.245 1.719 0.852", "Si 0.295 3.322 1.221", "N 1.295 -0.478 -0.108", "Si 2.880 0.281 0.363", "F -0.499 -1.241 -1.849", "O -1.023 -3.359 -0.444", "O -0.613 0.132 -3.986", "O 0.553 -2.531 1.614", "H 1.040 -1.213 0.613", "H -2.048 -0.723 -0.323", "H -2.627 1.807 1.938", "H -3.658 -0.376 1.805", "H -1.536 -0.087 2.920", "H -0.802 4.046 0.535", "H 0.145 3.458 2.688", "H 1.600 3.888 0.800", "H 1.369 -1.021 -0.981", "H 2.816 0.546 1.811", "H 3.041 1.510 -0.435", "H 3.917 -0.718 0.036", "H -0.585 -0.580 -3.285", "H -0.824 -2.590 -1.048", "H -0.698 -4.145 -0.906", "H -0.208 1.072 -2.574", "H 0.155 -0.030 -4.553", "H -0.069 -2.922 0.947", "H -0.009 -2.231 2.345"]}, "run_times": ["search by a learned potential (OrbMol-v2) plus a model of solvation (31 atoms): 839 s on 32 vCPUs (Intel Xeon).", "convergence of saddles, with the descents to their ends, by B3LYP-D4 in C-PCM water, in PySCF, 6 runs (31 atoms): 463 to 1,027 s each on 16 vCPUs (AMD EPYC).", "relaxation of the lowest candidates by B3LYP-D4 in C-PCM water, in PySCF, 4 runs (31 atoms): 458 to 717 s each on 16 vCPUs (AMD EPYC).", "vibrations by B3LYP-D4 in C-PCM water, in PySCF, 7 runs (31 atoms): 607 to 1,065 s each on 32 vCPUs (AMD EPYC, Intel Xeon).", "def2-TZVPD single points in PySCF, in four functionals in SMD water, and in ωB97M-V also in C-PCM and a vacuum, 9 runs (31 atoms): 639 to 940 s each on 8 vCPUs (AMD EPYC, Intel Xeon).", "search by a learned potential (OrbMol-v2) plus a model of solvation, 3 runs (11 to 20 atoms): 118 to 269 s each on 16 vCPUs (AMD EPYC, Intel Xeon).", "relaxation of the lowest candidates by B3LYP-D4 in C-PCM water, in PySCF (20 atoms): 255 s on 8 vCPUs (Intel Xeon).", "vibrations by B3LYP-D4 in C-PCM water, in PySCF, 2 runs (15 to 20 atoms): 201 to 257 s each on 16 vCPUs (AMD EPYC).", "relaxation of the lowest candidates by B3LYP-D4 in C-PCM water, in PySCF, 4 runs (2 to 15 atoms): 12 to 194 s each on 4 vCPUs (AMD EPYC).", "vibrations by B3LYP-D4 in C-PCM water, in PySCF, 3 runs (2 to 11 atoms): 7 to 113 s each on 4 vCPUs (AMD EPYC).", "search by a learned potential (OrbMol-v2) plus a model of solvation, 2 runs (2 to 7 atoms): 11 to 22 s each on 4 vCPUs (AMD EPYC).", "def2-TZVPD single points in PySCF, in four functionals in SMD water, and in ωB97M-V also in C-PCM and a vacuum, 5 runs (2 to 20 atoms): 11 to 310 s each on 4 vCPUs (AMD EPYC)."]}